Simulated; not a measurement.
{"formula": "Li6ReO6", "space_group": "P-1", "property": "refractive index and optical absorption", "method": {"name": "r²SCAN by independent particles, moved to HSE06's gap, without excitons, local fields, phonons or spin–orbit coupling", "program": "dft", "known_error": "We have no test on magnets, and in our tests on 54 other crystals with direct gaps over 1.2 eV, it missed the refractive index measured below the gap by 3% on average."}, "notes": ["Spin–orbit coupling, which is left out, may change the gap and this spectrum.", "The onsets share the error of HSE06's gap. In our one test on a magnet of a 4d or 5d metal HSE06's gap was about 2 eV wider than the measured one, and in 44 magnetic insulators of 3d metals it missed by 0.7 eV on average.", "Coordinates of k are in the reciprocal axes of the conventional cell.", "The remaining notes are on the crystal's structure and ground state.", "The magnetic orders were compared without spin–orbit coupling, which is strong on Re, and can change which is lowest.", "r²SCAN can choose the wrong magnetic order, or give one to a crystal that really has none."], "caution": "Some of these results are doubtful; see the notes after them.", "values": {"refractive_index_at_long_wavelengths": 2.08, "electronic_permittivity": 4.35, "refractive_index_at_589_nm": 1.28, "refractive_index_at_589_nm_by_polarisation": {"at 38° from b": 1.17, "at 47° from c": 1.18, "at 23° from a": 1.67}, "birefringence_at_long_wavelengths": 0.122, "birefringence_at_589_nm": 0.502, "abbe_number": null, "onset_of_direct_absorption_at_1_per_μm_eV": 1.65, "onset_above_band_gap_eV": 0.1, "onset_of_direct_absorption_at_10_per_μm_eV": 1.78, "direct_absorption_at_589_nm_per_μm": 13, "efficiency_of_an_ideal_solar_cell_0.5_μm_thick_by_direct_absorption_percent": 16.3}, "structure": {"cell": {"a": 5.01, "b": 5.06, "c": 5.105, "alpha": 100.94, "beta": 98.07, "gamma": 103.24}, "sites": [["Li", "2i", 0.0936, 0.2905, 0.5797], ["Li", "2i", 0.2785, 0.5926, 0.0932], ["Li", "2i", 0.3952, 0.9085, 0.6862], ["Re", "1a", 0, 0, 0], ["O", "2i", 0.0657, 0.6674, 0.7809], ["O", "2i", 0.2219, 0.9506, 0.3271], ["O", "2i", 0.3184, 0.2193, 0.921]], "relaxed_in": "r²SCAN", "starting_structure": "a calculated one, made by putting other elements into a structure from the Materials Project or the Crystallography Open Database and relaxing it with the learned potential PET-OMat"}, "ground_state": {"method": "r²SCAN", "program": "dft", "energy_above_hull_meV_per_atom": 21, "magnetic_order": "ferromagnetic", "kind_of_order_is_decided_in_this_method": false}, "notes_on_the_results": {"notes": ["Every transition is moved up by 1.25 eV, which makes the least direct gap 1.65 eV, as in HSE06. The band gap in HSE06 is 1.55 eV, and without phonons nothing is absorbed between the two.", "The transition across r²SCAN's least direct gap, at a point near k = (−0.18, 0.16, 0.29), is weak: its Kane energy 2|p|²/m is 0.03 eV, as a mean over polarisations. No transition at that point up to 3.0 eV higher has a mean Kane energy of 1 eV.", "The polarisations' onsets lie close together: their spread, from where one reaches 1 per μm to where all do, is 0.07 eV.", "Up to 9 eV, the mean ε₂, smoothed by 0.1 eV, has peaks of 4.1 at 1.9 eV and 6.8 at 5.5 eV.", "Light of 589 nm lies above the direct gap, so the index there is the real part of a complex one, which we haven't tested and which can change fast with the wavelength. The mean index doesn't rise from 656 nm to 486, where it is 2.24 and 1.87, so it has no Abbe number.", "Sunlight (AM1.5G) offers 27.3 mA/cm² above the band gap of 1.55 eV, of which a film 500 nm thick on a mirror, with no reflection at its front, absorbs 14.4 by direct transitions. With only the radiative loss of a perfect absorber with that gap, a film's efficiency would be 16.3%. That is as uncertain as the absorption near the edge.", "The shift exceeds the gap that it corrects, so the strength of the absorption near the edge is uncertain. Where that absorption is strong, the index is uncertain too, even at long wavelengths. In a magnet one shift for all transitions is crude, and those within an ion's own shell, which colour many such crystals, are missing. If p, d or f levels of Re form a band edge, spin–orbit coupling mixes them, which can brighten a weak or forbidden transition, though not one that parity forbids.", "HSE06 can hold up moments and open a false gap in a compound of a 4d or 5d metal that is really a metal, as many ruthenates and molybdates are.", "The remaining notes are on the crystal's structure and ground state.", "The crystal's relaxation began in space group R-3 with 13 atoms in the primitive cell, and didn't keep that symmetry.", "The magnetic order is undecided, since the lowest states are too close to rank with confidence.", "The gap depends on the order: in r²SCAN and on the same k-points, another state, with opposed spins and no net moment, has a gap that is 0.14 eV wider.", "Without a U, the gap in r²SCAN of a compound with moments on an open d shell can be several times too narrow."]}, "run_times": {"this_property": ["HSE06 single point with band energies (13 atoms, 60 k-points, bands at 8 k-points, spin-polarised): 21 s on 16 vCPUs (AMD EPYC).", "r²SCAN single point with independent-particle optics (13 atoms, 336 k-points, 168-point k-mesh for the optics, 71 bands, k·p interpolation between the k-points, spin-polarised): 56 s on 16 vCPUs (Intel Xeon).", "r²SCAN single point with independent-particle optics (13 atoms, 336 k-points, 1 k-point for the optics, 21 empty bands, spin-polarised): 50 s on 16 vCPUs (Intel Xeon).", "Together these used 34 vCPU-minutes."]}}